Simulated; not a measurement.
{"formula": "BaTe4O9", "space_group": "C2/c", "property": "point defect", "of": {"defect": "V on Te's site", "site": ["Te", "8f", 0.1129, 0.1727, 0.2813]}, "method": {"name": "DD-RSH-CAM supercell at one k-point, with the atoms held where r²SCAN left them after a search in PBEsol, and corrected for its size", "program": "VASP 6.6.1, with our DFT code for the band gap and the permittivities, and pydefect 0.10.1 for the correction", "known_error": "Only four levels of V to Ni in semiconductors were checked, which were 0.5 eV from measured ones on average and up to 1.2."}, "notes": ["The exact exchange is cut off at 7.7 Å, the radius of a sphere of the supercell's volume, but the nearest images lie only 9.1 Å apart. A bond's or an ion's electrons spread over an Å or two, so they partly exchange with their own copies, which lowers the valence band, and can put a level in DD-RSH-CAM too high in the gap by perhaps 0.2 eV.", "The remaining notes are on the crystal's structure and ground state.", "The gap in r²SCAN is typically 20 to 30% too narrow, by our tests."], "caution": "Some of these results are doubtful; see the notes after them.", "values": {"stable_charges": null, "transition_levels": null}, "structure": {"cell": {"a": 19.693, "b": 4.55, "c": 23.294, "beta": 113.13}, "sites": [["Ba", "8f", 0.2089, 0.2174, 0.1596], ["Te", "8f", 0.0398, 0.323, 0.6528], ["Te", "8f", 0.0831, 0.348, 0.5086], ["Te", "8f", 0.1129, 0.1727, 0.2813], ["Te", "8f", 0.197, 0.0159, 0.4498], ["O", "8f", 0.0064, 0.4975, 0.0566], ["O", "8f", 0.0602, 0.2833, 0.1822], ["O", "8f", 0.0906, 0.2145, 0.746], ["O", "8f", 0.1128, 0.2611, 0.4349], ["O", "8f", 0.1261, 0.2633, 0.6412], ["O", "8f", 0.1361, 0.311, 0.0321], ["O", "8f", 0.1672, 0.0651, 0.8607], ["O", "8f", 0.203, 0.2355, 0.2763], ["O", "8f", 0.2383, 0.1782, 0.551]], "relaxed_in": "r²SCAN", "starting_structure": "a measured one from the Crystallography Open Database"}, "ground_state": {"method": "r²SCAN", "program": "our DFT code", "energy_above_hull_meV_per_atom": 0, "magnetic_order": "none"}, "notes_on_the_results": {"notes": ["Charges from +1 to −3 were calculated, in a supercell of 112 atoms whose images lie 9.1 Å apart. There, at one mean-value k-point, away from Γ, VASP relaxed 24 defect structures with PBEsol, and then, with r²SCAN, the best at each charge that the defect held. A relaxation stops, often at its first step in the second functional, once it is predicted to gain under 4 meV more in the first or 8 meV in the second, and that gain is counted. One that runs out of steps may have up to 50 meV left. The size correction (after Kumagai and Oba) uses a static permittivity of 10 to 32 by axis. Of three sites it is on the one that is lowest at a charge of +1, by 0.15 and 0.29 eV in PBEsol. Its other charges were started only there, and on another site its levels may differ. Of the four sites that Te has, only three were calculated.", "VASP then ran DD-RSH-CAM on five of the defect's structures and on the perfect cell, with the atoms held. Those are the states that were stable in r²SCAN or might become so, with any other spin that lay lowest in PBEsol but that neither of the two could hold, and the hybrid hasn't tested any other charge. The valence-band top is the perfect cell's highest level, moved by r²SCAN's step from its k-point to the true top, and the gap of 5.4 eV is DD-RSH-CAM's by our DFT code. These values leave out spin–orbit coupling, which narrows the ground state's gap by 0.07 eV. DD-RSH-CAM's share of exact exchange falls from 100% at short range to 24% at long range, which is the inverse of the crystal's electronic permittivity, and is half way between at 0.4 Å.", "Its levels in DD-RSH-CAM aren't settled, since the exact exchange reaches too far for a supercell of this shape.", "Counting from the valence-band top, the study from r²SCAN's energies, in HSE06's gap of 4.3 eV, has (+1/0) at 2.37 eV; (0/−2) at 2.71 eV; (−2/−3) at 3.84 eV. That puts (+1/0) 1.93 eV, (0/−2) 1.59 eV and (−2/−3) 0.46 eV below HSE06's conduction-band bottom.", "These further numbers aren't settled. By DD-RSH-CAM's own states, at +1, 0, −1, −2 and −3, (+1/0) lies 1.86 eV above the valence-band top, and (0/−2) lies 1.83 eV below the conduction-band bottom."]}, "run_times": {"this_property": ["Our DFT code, r²SCAN DFPT permittivity and Born charges with their ground state (56 atoms, 12 k-points, further k-points of its own for the field's response): 67 s on 16 vCPUs (AMD EPYC).", "Our DFT code, RPA@r²SCAN dielectric matrix at one q-point with its ground state (56 atoms, 3 k-points, 4,004 empty bands, 100 eV screening cutoff): 11 min on 16 vCPUs (AMD EPYC).", "Our DFT code, DD-RSH-CAM single point (56 atoms, 12 k-points): 13 min on 32 vCPUs (AMD EPYC).", "Our DFT code, DD-RSH-CAM's screened stand-in single point with band energies (56 atoms, 12 k-points, bands at 3 k-points): 15 min on 32 vCPUs (AMD EPYC).", "Our DFT code, HSE06 single point with band energies (56 atoms, 12 k-points, bands at 3 k-points): 13 min on 32 vCPUs (AMD EPYC).", "Our DFT code, r²SCAN single point with band energies (56 atoms, 40 k-points, bands at 4 k-points): 27 s on 16 vCPUs (AMD EPYC).", "Our DFT code, r²SCAN DFPT Γ-point phonons, permittivity and Born charges with their ground state (56 atoms, 12 k-points, further k-points of its own for the field's response): 5.2 min on 16 vCPUs (AMD EPYC).", "pydefect, finite-size charge corrections, 29 runs: 2 to 4 s each on 4 vCPUs, summing to 75 s.", "Its runs, timed or not, include those on the perfect crystal, and the semilocal search for the defect's structures."]}}